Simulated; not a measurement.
{"formula": "GdDyH2I4", "space_group": "P-6m2", "property": "magnetic ground state among collinear orders", "method": {"name": "r²SCAN+rVV10", "program": "our DFT code", "known_error": "On compounds whose moments are Gd's in our tests, it told rightly whether a magnet has a net moment or is an antiferromagnet in 74 of 88, and gave a net moment to 14 of the 68 antiferromagnets. Its competing phases and elements may have used any of our builds. Put on one zero, their energies agreed within 0.13 meV per atom in nine of ten, but about one magnetic run in fifty ended in another state."}, "notes": ["The moments are spins alone, and a site's is that within a sphere whose radius is about 0.4 of its atom's shortest bond.", "Dy is calculated as trivalent, with its 4f electrons held in the core, so their moment and levels are left out. Its PAW file is pslibrary's, regenerated with an added f projector that was set by agreement with VASP.", "The ground state leaves out spin–orbit coupling, which may narrow its gap.", "The gap in r²SCAN+rVV10 is usually too narrow, but the 4f levels that are left out, above all Pr's and Tb's, can really lie inside a wide gap, and make the real one narrower still.", "The nearest spins form triangles, whose three spins can't all be opposed. So a non-collinear order, which this search leaves out, may be lower."], "caution": "Some of these results are doubtful; see the notes after them.", "values": {"magnetic_order_without_the_4f_moments_of_Dy": "antiferromagnetic", "kind_of_order_is_decided_in_this_method": true, "net_moment_without_the_4f_moments_of_Dy_μB_per_formula_unit": 0.0, "site_moments_without_the_4f_moments_of_Dy_μB": {"Gd": [6.89, -6.89]}, "list_of_orders": [{"order": "the ground state's order (spins opposed in 2/3 of the Gd–Gd pairs at 3.99 Å, 1/3 at 6.92 Å and all at 15.44 Å)", "energy_meV_per_magnetic_atom": -2.2}, {"order": "spins opposed in 2/3 of the Gd–Gd pairs at 3.99 Å, 2/3 at 6.92 Å and all at 15.44 Å", "energy_meV_per_magnetic_atom": -2.1}, {"order": "spins opposed in 2/3 of the Gd–Gd pairs at 3.99 Å, 2/3 at 6.92 Å and none at 15.44 Å", "energy_meV_per_magnetic_atom": -2.1}, {"order": "parallel spins", "energy_meV_per_magnetic_atom": 0}]}, "structure": {"cell": {"a": 3.995, "c": 15.436}, "sites": [["Gd", "1a", 0, 0, 0], ["Dy", "1b", 0, 0, 0.5], ["H", "1c", "1/3", "2/3", 0], ["H", "1f", "2/3", "1/3", 0.5], ["I", "2h", "1/3", "2/3", 0.3642], ["I", "2i", "2/3", "1/3", 0.138]], "relaxed_in": "r²SCAN+rVV10", "starting_structure": "a calculated one from the Open Quantum Materials Database"}, "ground_state": {"method": "r²SCAN+rVV10", "program": "our DFT code", "energy_above_hull_meV_per_atom": 0}, "notes_on_the_results": {"notes": ["By their coarse meshes of k-points, the list's energies can be several meV off.", "Spins are opposed in 2/3 of the Gd–Gd pairs at 3.99 Å.", "This is the lowest state found from eight collinear starts. The list's distances and energies, per Gd, are from rougher runs with fewer k-points, on the structure relaxed from parallel spins. With the full k-points, and relaxed only where that promised a gain, this state lies 2.2 meV per Gd below parallel spins. Relaxing this order promised next to no gain, so its structure is the one to which the parallel start relaxed. The list leaves out further states, from 0.0 up.", "A further run with spin–orbit coupling gave no result, since in it the electrons did not reach self-consistency."]}}